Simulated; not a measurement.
{"material": "amorphous SiO₂/largely crystalline HfO₂ with an oxide layer of 75% Be and 25% Li", "family": "dipole layers between amorphous silica and largely crystalline hafnia", "design": {"dopant": "Li", "codopant": "Be", "share": 75}, "added_cations_1e14_per_cm2": {"Be": 5.44, "Li": 1.81}, "method": "Learned potentials made this structure. NEP89 quenched the two films, and PET-MAD relaxed them, and then, with every mass set to 25 u, melted the middle of the stack at 5000 K, held it at 3200 K for 4.5 ps, cooled it to 1400 K in 9 ps and then to 100 K, and relaxed it. r²SCAN at 500 eV (PAW, Γ point, dipole correction) then relaxed it for up to 12 steps, towards 0.12 eV/Å. Atoms tagged 0 stayed where the potentials put them, and those tagged 2 moved as one body. The undoped stacks' and crystalline oxides' values were calculated beforehand in the DFT code, with the same PAW files. A threshold shift is the vacuum step of a blank, which is the same stack with a layer of HfO₂, less this stack's.", "check_against_measurements": "This method missed its check: for six elements, differences between mean shifts were 0.32 V off, where 0.25 was allowed and predicting no change gives 0.44. That supports a large change's direction, and not its size. The other quantities are unchecked. No measured shift was compared for Be. No measured shift was compared for Li.", "limits": "There is no silicon channel, gate metal or fixed charge, and the layer was put at the interface by hand. The potentials have no explicit long-range electrostatics. PET-MAD's energies favour large dipoles more than r²SCAN's do, so it probably exaggerates differences between layers. The slab's free faces can set its gap. The melt's height is fixed by an assumed volume for each oxide, which the added thickness mostly repeats.", "note": "This is one small glass. Its step scatters from glass to glass by 0.6 to 1.2 V, depending on the layer, so only the mean of many is a prediction. A state's shares are as the DFT code divides it among the atoms, and another division would give other shares.", "zero_of_the_shifts": "The blank only adds HfO₂ to HfO₂, which should shift nothing, yet its vacuum step lies 0.26 ± 0.05 V from that of the stack with no layer, for an unknown cause. So the zero of these shifts is unsure by about that much, and those from the blank were mostly more negative than the measured ones. This layer's mean shift is negative from the blank and positive from the stack with no layer, so the calculation doesn't show which way it moves a threshold.", "threshold_shift_of_all_cells_V": {"mean": -0.21, "standard_error": 0.079, "cells": 128, "mean_from_the_stack_with_no_layer": 0.055}, "r2SCAN": {"vacuum_step_hafnia_less_silica_eV": -2.087, "slab_gap_eV": 3.762, "highest_filled_state_shares": {"O": 0.92, "Si": 0.01, "Hf": 0.01, "Be": 0.07, "Li": 0.0}, "lowest_empty_state_shares": {"O": 0.39, "Si": 0.0, "Hf": 0.6, "Be": 0.01, "Li": 0.0}, "threshold_shift_V": 0.447, "largest_force_left_eV_per_angstrom": 1.306, "dopants": {"Be": {"effective_coordination_number": 2.89, "oxygen_bond_angstrom": 1.563, "share_of_its_oxygens_on_Si": 0.4, "share_of_its_oxygens_on_Hf": 0.53}, "Li": {"effective_coordination_number": 2.48, "oxygen_bond_angstrom": 1.939, "share_of_its_oxygens_on_Si": 0.6, "share_of_its_oxygens_on_Hf": 0.8}}, "Si_O_Si_bridges": 43, "oxygens_on_one_Si": 10, "O_O_bonds": 0}, "HSE06_on_that_structure": {"vacuum_step_hafnia_less_silica_eV": -2.219, "slab_gap_eV": 4.888}, "structure_from_the_learned_potentials": {"cell_angstrom": [10.5, 10.5, 28.0], "elements": "O O Si O Si O Si O O O O Si O Si O O Si O O O O O O Si O O O O Si O O O Si Si Si O O Si O O Si O Si O O Si Si O O Si O Si Si O Si Si O O O O O O O O O O O Si O O Si Si O O Hf Hf O O O Hf Hf O O O O Hf Hf O Hf O Hf Hf O O O O O O O Hf Hf O O O O O O O O O Hf Hf O O O Hf Hf O O Hf O Hf O O O O Hf O Hf Hf O Hf Hf O O O O O Hf O Hf O O O O Be Be Be O Li O O Be Be Be O O O Li", "tags": "000011001110110101010000001100001000010110110011101011110100011001001010111221221112122122212111212211112111122112121222212221112221122212121221111111111111111", "positions_angstrom": [[2.664, 7.051, 7.658], [5.564, 3.476, 8.129], [6.219, 0.589, 7.159], [2.446, 10.055, 9.069], [4.756, 2.814, 14.306], [5.89, 9.458, 10.055], [6.163, 3.412, 6.629], [1.375, 8.033, 5.625], [9.764, 8.972, 11.917], [6.665, 6.831, 10.171], [1.43, 0.828, 14.946], [8.824, 4.387, 7.447], [3.155, 2.963, 14.586], [4.961, 2.21, 11.516], [7.292, 1.156, 8.271], [0.556, 3.41, 15.241], [5.41, 6.345, 6.135], [4.124, 7.32, 9.894], [6.736, 7.254, 5.826], [0.181, 10.451, 9.997], [0.376, 8.959, 7.877], [8.032, 5.595, 8.127], [9.531, 3.603, 8.687], [0.558, 3.048, 8.709], [3.46, 4.846, 8.708], [6.916, 9.828, 6.425], [4.125, 0.954, 12.076], [6.196, 1.578, 10.659], [0.179, 8.973, 6.278], [4.008, 6.889, 5.441], [3.392, 2.081, 8.73], [5.607, 4.732, 5.812], [1.632, 2.356, 14.417], [7.649, 8.38, 6.617], [3.836, 6.4, 8.585], [9.908, 4.815, 6.306], [5.872, 1.86, 6.162], [9.605, 10.419, 11.17], [5.21, 6.528, 7.734], [1.084, 8.032, 10.281], [0.19, 2.68, 11.741], [7.77, 8.082, 8.227], [5.512, 7.922, 10.554], [9.232, 6.939, 10.132], [9.162, 8.438, 5.979], [3.307, 0.58, 8.107], [7.938, 6.816, 9.188], [9.821, 1.296, 11.964], [1.372, 2.546, 12.841], [0.934, 4.253, 6.201], [2.535, 0.089, 18.454], [4.21, 3.451, 8.993], [6.826, 0.363, 9.813], [5.58, 9.637, 13.778], [1.052, 9.322, 9.282], [5.081, 8.086, 13.718], [0.987, 2.714, 5.579], [4.382, 3.394, 10.583], [1.383, 4.032, 7.73], [1.86, 5.415, 5.568], [4.829, 0.07, 7.855], [0.92, 2.85, 10.27], [8.165, 10.387, 10.5], [2.594, 0.757, 6.652], [7.766, 3.491, 6.647], [5.328, 3.133, 12.812], [0.278, 0.039, 5.772], [2.464, 6.873, 6.038], [5.346, 7.697, 12.157], [0.528, 1.597, 7.961], [10.285, 7.589, 11.187], [1.073, 1.298, 6.431], [1.295, 7.233, 15.14], [2.172, 2.021, 17.051], [8.78, 5.513, 18.398], [2.603, 8.887, 22.138], [1.133, 8.89, 20.744], [9.827, 1.311, 16.741], [9.103, 8.898, 20.537], [2.605, 1.885, 22.137], [8.992, 9.046, 18.446], [10.352, 8.953, 16.995], [10.186, 7.088, 18.859], [1.457, 0.138, 22.559], [10.23, 0.204, 18.945], [2.604, 5.383, 22.135], [0.021, 3.636, 21.022], [2.52, 7.29, 18.551], [7.858, 5.388, 22.122], [3.902, 7.136, 22.508], [5.267, 7.137, 21.032], [3.729, 1.881, 18.454], [3.901, 0.136, 22.513], [7.591, 0.203, 15.42], [2.478, 8.926, 16.538], [5.925, 7.188, 14.804], [9.104, 1.887, 20.54], [7.602, 5.346, 16.595], [1.136, 5.386, 20.739], [5.265, 0.137, 21.035], [3.644, 5.468, 18.479], [7.642, 0.149, 18.264], [5.003, 0.12, 18.987], [5.04, 3.682, 18.858], [3.85, 8.891, 20.552], [10.149, 5.378, 16.873], [2.586, 3.684, 18.818], [5.106, 1.239, 14.545], [0.082, 6.473, 12.296], [6.379, 8.888, 20.739], [5.268, 3.636, 21.032], [1.199, 3.738, 17.345], [10.278, 3.542, 18.798], [6.381, 1.885, 20.745], [8.018, 2.813, 15.96], [0.022, 7.138, 21.021], [3.767, 8.952, 18.364], [9.154, 7.14, 22.49], [6.711, 0.135, 22.557], [7.856, 8.889, 22.124], [9.107, 5.389, 20.537], [6.122, 7.163, 16.895], [1.457, 3.637, 22.559], [9.152, 0.14, 22.5], [3.853, 1.884, 20.551], [8.56, 5.33, 13.818], [1.146, 0.176, 16.864], [3.5, 8.028, 14.016], [7.859, 1.886, 22.128], [0.019, 0.14, 21.025], [3.901, 3.633, 22.508], [9.111, 4.382, 15.371], [8.874, 1.836, 18.466], [6.381, 5.388, 20.738], [6.712, 3.641, 22.553], [1.46, 7.135, 22.553], [5.046, 7.18, 18.849], [9.152, 3.639, 22.493], [1.065, 7.193, 17.091], [3.853, 5.383, 20.552], [6.226, 3.661, 17.094], [1.135, 1.888, 20.743], [6.713, 7.139, 22.552], [5.445, 1.73, 17.238], [2.217, 5.394, 16.985], [6.274, 0.16, 14.795], [9.585, 5.287, 12.615], [4.671, 0.336, 13.325], [5.052, 5.469, 17.033], [6.52, 5.371, 14.092], [5.418, 9.084, 17.059], [5.602, 3.854, 15.166], [8.493, 1.294, 15.797], [6.046, 0.185, 17.755], [2.495, 8.183, 15.127], [9.76, 3.913, 12.064], [7.765, 7.386, 18.099], [7.771, 3.618, 18.526], [1.591, 6.743, 13.406]]}, "structure_after_r2SCAN": {"cell_angstrom": [10.5, 10.5, 28.0], "elements": "O O Si O Si O Si O O O O Si O Si O O Si O O O O O O Si O O O O Si O O O Si Si Si O O Si O O Si O Si O O Si Si O O Si O Si Si O Si Si O O O O O O O O O O O Si O O Si Si O O Hf Hf O O O Hf Hf O O O O Hf Hf O Hf O Hf Hf O O O O O O O Hf Hf O O O O O O O O O Hf Hf O O O Hf Hf O O Hf O Hf O O O O Hf O Hf Hf O Hf Hf O O O O O Hf O Hf O O O O Be Be Be O Li O O Be Be Be O O O Li", "tags": "000011001110110101010000001100001000010110110011101011110100011001001010111221221112122122212111212211112111122112121222212221112221122212121221111111111111111", "positions_angstrom": [[2.664, 7.051, 7.658], [5.564, 3.476, 8.129], [6.219, 0.589, 7.159], [2.446, 10.055, 9.069], [5.196, 3.114, 14.243], [6.104, 9.495, 10.013], [6.163, 3.412, 6.629], [1.375, 8.033, 5.625], [9.681, 9.03, 11.867], [6.694, 6.847, 10.187], [1.892, 1.352, 14.913], [8.824, 4.387, 7.447], [3.593, 3.424, 14.448], [5.014, 2.352, 11.533], [7.292, 1.156, 8.271], [1.024, 3.968, 15.142], [5.41, 6.345, 6.135], [4.19, 7.388, 9.863], [6.736, 7.254, 5.826], [0.075, 10.473, 9.933], [0.376, 8.959, 7.877], [8.032, 5.595, 8.127], [9.531, 3.603, 8.687], [0.558, 3.048, 8.709], [3.46, 4.846, 8.708], [6.916, 9.828, 6.425], [4.201, 1.208, 12.302], [6.005, 1.623, 10.488], [0.179, 8.973, 6.278], [4.008, 6.889, 5.441], [3.392, 2.081, 8.73], [5.607, 4.732, 5.812], [2.062, 2.851, 14.319], [7.649, 8.38, 6.617], [3.836, 6.4, 8.585], [9.908, 4.815, 6.306], [5.872, 1.86, 6.162], [9.661, 10.551, 11.229], [5.21, 6.528, 7.734], [1.086, 8.118, 10.29], [0.396, 2.765, 11.764], [7.77, 8.082, 8.227], [5.588, 8.002, 10.512], [9.249, 6.949, 10.123], [9.162, 8.438, 5.979], [3.307, 0.58, 8.107], [7.948, 6.814, 9.18], [10.243, 1.283, 12.094], [1.661, 2.941, 12.768], [0.934, 4.253, 6.201], [3.049, 0.75, 18.415], [4.21, 3.451, 8.993], [6.881, 0.475, 9.826], [6.372, 10.154, 13.399], [1.024, 9.381, 9.268], [5.588, 8.712, 13.589], [0.987, 2.714, 5.579], [4.336, 3.483, 10.601], [1.383, 4.032, 7.73], [1.86, 5.415, 5.568], [4.829, 0.07, 7.855], [0.995, 2.883, 10.244], [8.191, 10.89, 10.723], [2.594, 0.757, 6.652], [7.766, 3.491, 6.647], [5.699, 3.278, 12.702], [0.278, 0.039, 5.772], [2.464, 6.873, 6.038], [5.458, 7.944, 12.134], [0.528, 1.597, 7.961], [10.278, 7.667, 11.15], [1.073, 1.298, 6.431], [1.857, 7.929, 14.985], [2.673, 2.662, 16.962], [9.283, 6.187, 18.282], [3.106, 9.564, 22.025], [1.636, 9.566, 20.632], [10.344, 1.894, 16.633], [9.607, 9.575, 20.424], [3.108, 2.562, 22.024], [9.475, 9.728, 18.333], [10.823, 9.58, 16.894], [10.7, 7.738, 18.745], [1.96, 0.815, 22.446], [10.724, 0.872, 18.829], [3.107, 6.06, 22.022], [0.524, 4.313, 20.909], [3.02, 7.937, 18.455], [8.361, 6.065, 22.009], [4.405, 7.812, 22.395], [5.77, 7.814, 20.919], [4.197, 2.532, 18.362], [4.404, 0.813, 22.4], [8.178, 0.842, 15.127], [2.925, 9.583, 16.51], [6.304, 7.74, 14.702], [9.607, 2.564, 20.427], [8.077, 5.934, 16.479], [1.639, 6.062, 20.626], [5.768, 0.814, 20.922], [4.136, 6.127, 18.363], [8.135, 0.837, 18.103], [5.524, 0.756, 18.88], [5.516, 4.354, 18.766], [4.353, 9.568, 20.439], [10.631, 6.018, 16.717], [3.068, 4.355, 18.699], [5.47, 1.534, 14.609], [0.177, 6.567, 12.251], [6.882, 9.565, 20.626], [5.771, 4.313, 20.919], [1.714, 4.399, 17.204], [10.775, 4.202, 18.645], [6.885, 2.562, 20.632], [8.526, 3.335, 16.186], [0.526, 7.814, 20.908], [4.275, 9.603, 18.251], [9.658, 7.817, 22.377], [7.214, 0.812, 22.444], [8.36, 9.565, 22.011], [9.61, 6.066, 20.424], [6.595, 7.791, 16.781], [1.96, 4.314, 22.446], [9.656, 0.817, 22.388], [4.356, 2.561, 20.438], [8.792, 5.563, 13.757], [1.626, 0.804, 16.847], [4.096, 9.3, 14.052], [8.362, 2.563, 22.015], [0.522, 0.817, 20.912], [4.405, 4.309, 22.395], [9.53, 4.881, 15.349], [9.36, 2.567, 18.311], [6.885, 6.065, 20.625], [7.215, 4.317, 22.44], [1.963, 7.811, 22.44], [5.554, 7.814, 18.733], [9.655, 4.316, 22.38], [1.581, 7.852, 16.966], [4.356, 6.06, 20.439], [6.686, 4.306, 17.022], [1.638, 2.565, 20.63], [7.216, 7.816, 22.439], [5.927, 2.385, 17.186], [2.717, 6.058, 16.852], [6.874, 0.69, 14.497], [9.732, 5.344, 12.514], [4.936, 0.549, 13.448], [5.524, 6.085, 16.89], [6.838, 5.834, 14.04], [5.868, 9.667, 16.914], [6.061, 4.208, 15.06], [9.02, 1.845, 15.742], [6.554, 0.942, 17.686], [2.954, 9.007, 15.018], [9.856, 3.928, 12.066], [8.279, 8.043, 17.934], [8.231, 4.35, 18.514], [1.53, 7.226, 13.359]]}, "run_times": ["melt and quench of 2 cells with the learned potential PET-MAD, 64 runs (159 atoms): 2,230 to 5,603 s each on 4 vCPUs (AMD EPYC, Intel Xeon).", "r²SCAN relaxation, 128 runs (159 atoms): 107 to 1,411 s each on 16 vCPUs (AMD EPYC, Intel Xeon).", "HSE06 single point, 4 runs (159 atoms): 487 to 757 s each on 16 vCPUs (AMD EPYC, Intel Xeon)."]}